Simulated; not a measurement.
{"formula": "Li7NbO6", "space_group": "R3", "property": "point defect", "of": {"defect": "W on Nb's site"}, "method": {"name": "HSE06 supercell at one k-point, with the atoms held where r²SCAN left them after a search in PBEsol, and corrected for its size", "program": "VASP 6.6.1, with our DFT code for the band gap and the permittivities, and pydefect 0.10.1 for the correction"}, "notes": ["Charges from +1 to −1 were calculated, in a supercell of 84 atoms whose images lie 9.7 Å apart. There, at one mean-value k-point, away from Γ, VASP relaxed eleven defect structures with PBEsol, and then, with r²SCAN, the best at each charge that the defect held. A relaxation stops, often at its first step in the second functional, once it is predicted to gain under 4 meV more in the first or 8 meV in the second, and that gain is counted. One that runs out of steps may have up to 50 meV left. The size correction (after Kumagai and Oba) uses a static permittivity of 12.5 to 15.8 by axis.", "Where W has a partly filled d or f shell, its levels are less sure, since its structures and spins come from semilocal functionals, and a hybrid too can misplace such a shell.", "Each charge's spin was chosen at a k-point that splits degenerate levels, and in PBEsol unless another came close there, so a higher one may be the true one. Only the nearest neighbours are listed, so longer bonds may be left out.", "The remaining notes are on the crystal's structure and ground state.", "In a wide-gap oxide of Ti, V, Nb, Ta, Mo or W, the gap in r²SCAN is typically 0 to 15% below the measured edge of absorption, by our tests."], "caution": "Some of these results are doubtful; see the notes after them.", "structure": {"cell": {"a": 5.516, "c": 14.576}, "sites": [["Li", "3a", 0, 0, 0], ["Li", "9b", 0.0065, 0.3886, 0.4619], ["Li", "9b", 0.0151, 0.7278, 0.5645], ["Nb", "3a", 0, 0, 0.3477], ["O", "9b", 0.0486, 0.6771, 0.095], ["O", "9b", 0.0549, 0.3531, 0.932]], "relaxed_in": "r²SCAN", "starting_structure": "a calculated one from the Materials Project"}, "values": {"host_band_gap_eV": 5.36, "stable_charges": [1, 0, -1], "transition_levels": [{"charges": "+1/0", "above_valence_band_eV": 3.72, "below_conduction_band_eV": 1.64}, {"charges": "0/-1", "above_valence_band_eV": 4.65, "below_conduction_band_eV": 0.71}]}, "ground_state": {"method": "r²SCAN", "program": "our DFT code", "energy_above_hull_meV_per_atom": 39, "magnetic_order": "none"}, "notes_on_the_results": {"notes": ["The perfect crystal gains by a distortion that a defect or a carrier set off in another calculation, so it is probably unstable at 0 K, and these numbers are for the undistorted form.", "VASP then ran HSE06 on three of the defect's structures and on the perfect cell, with the atoms held. Those are the states that were stable in r²SCAN or might become so, with any other spin that lay lowest in PBEsol but that neither of the two could hold, and the hybrid hasn't tested any other charge. The valence-band top is the perfect cell's highest level, moved by r²SCAN's step from its k-point to the true top, and the gap of 5.4 eV is HSE06's by our DFT code.", "As the Fermi level rises through the gap, the defect's charge goes from +1 to 0, then −1. (+1/0) lies 3.72 eV above the valence-band top and 1.64 eV below the conduction-band bottom. (0/−1) lies 4.65 eV above the valence-band top and 0.71 eV below the conduction-band bottom.", "Counting from the valence-band top, the study from r²SCAN's energies, in the same gap, has (+1/0) at 3.89 eV; (0/−1) at 4.72 eV.", "At a charge of +1, it has 6 O at 1.93 to 1.96 Å, where Nb had 6 O at 1.98 to 2.03 Å. At a charge of 0, with one unpaired electron and 85% of the atoms' spin on one W, it has 6 O at 1.94 to 2.06 Å, where Nb had 6 O at 1.98 to 2.03 Å. At a charge of −1, with two unpaired electrons and 88% of the atoms' spin on one W, it has 6 O at 2.02 to 2.07 Å, where Nb had 6 O at 1.98 to 2.03 Å.", "In the study in r²SCAN, the last electron at a charge of −1 is bound hardly more deeply, if at all, than one that traps itself in the perfect crystal, which gains 0.83 eV with its self-interaction avoided. So it may belong or pass to the host, and that charge may not be stable. In such a compound of Nb, HSE06's gap may be too wide as well as too narrow, and the levels' depths err with it."], "on_the_method": {"known_error": "Twenty donors' levels were 0.13 eV from measured ones on average, but the eight deeper than 0.1 eV were 0.3 off and the worst 1.2."}}, "run_times": {"this_property": ["Our DFT code, r²SCAN single point (14 atoms, 4×4×4 k-mesh): 5 s on 4 vCPUs (Intel Xeon Platinum 8124M).", "Our DFT code, HSE06 single point with band energies (14 atoms, 50 k-points, bands at 4 k-points): 50 s on 16 vCPUs (Intel Xeon).", "Our DFT code, r²SCAN single point with band energies (14 atoms, 196 k-points, bands at 4 k-points): 6 s on 4 vCPUs (AMD EPYC 9R45).", "Our DFT code, r²SCAN DFPT Γ-point phonons, permittivity and Born charges with their ground state (14 atoms, 4×4×4 k-mesh, further k-points of its own for the field's response): 20 s on 16 vCPUs (AMD EPYC).", "pydefect, finite-size charge corrections, 13 runs: 2 to 3 s each on 4 vCPUs, summing to 33 s.", "Its runs, timed or not, include those on the perfect crystal, and the semilocal search for the defect's structures."]}}